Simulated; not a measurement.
{"material": "amorphous La₆₈Hf₂₄Si₈ oxide", "family": "amorphous high-κ oxides", "design": {"base": "La", "second": "Hf", "second_percent": 24, "third": "Si", "third_percent": 8, "fourth": null, "fourth_percent": 0, "nitrogen": 0}, "nominal_atomic_percent": {"Hf": 9.02, "La": 25.56, "O": 62.41, "Si": 3.01}, "method": "One cell of this glass, which learned potentials quenched from the melt and DFT then relaxed. One cell's values scatter about the glass's. Springs kept the hot anions from pairing. So fast a quench leaves more disorder than a real glass has, and the composition may really crystallise or unmix. VASP then calculated the cells in r²SCAN+rVV10 at one k-point, without spin. A cell counts as relaxed if no force is over 0.15 eV/Å. A learned potential proposes how the ions follow a strain or a field, and directions in which it slides are pinned. That can leave one cell's modulus a fifth too high. The moduli are Voigt's averages, an upper bound. Neighbours are counted within 1.32 times the cation's usual distance to its three nearest anions, and their means are over the cations. The mean bond length averages each kind of bond's median. The formation energy is from the elements' crystals and molecules, whose runs had their own cutoff and k-meshes, with no correction. The electrons' responses are plain r²SCAN's. The spectrum is of independent electrons on a finer mesh, with the empty bands raised by HSE06's shift. Tauc's line is fitted where α is 30,000 to 200,000 per cm, and no gap is given where it ends well below the cells' lowest transitions. The index is at 633 nm, from ε∞ in a finite field, with that spectrum's dispersion.", "check_against_measurements": {"summary": "Against measurements on dense films and bulk glasses of oxides and oxynitrides, this method's mean error, and its root-mean-square error in a change, were: density 1% low and 5% (45 cases); Young's modulus 18% low and 21% (29 cases); index 1% high and 3% (34 cases); dielectric constant κ 3% low and 37% (76 cases); Tauc gap 13% low and 23% (31 cases, and 1 with no value). Over amorphous materials of all sorts, they were 1% high and 2% for 50 bond lengths, and 1% high and 13% for 53 coordination numbers. No formation energy or thermal conductivity was compared.", "properties": {"density": {"bar": "met", "least_change_taken_as_resolved": "12%"}, "Young's modulus": {"bar": "missed, with an error in a change of 21% (23% among films), against a bar of 11% and 64% for predicting no change", "least_change_taken_as_resolved": "26%"}, "refractive index": {"bar": "missed, with an error in a change of 4.1% among films, against a bar of 3.5% and 19% for predicting no change", "least_change_taken_as_resolved": "7%"}, "dielectric constant κ": {"bar": "missed, with an error in a change of 37% (45% among films), against a bar of 15% and 90% for predicting no change", "least_change_taken_as_resolved": "57%"}, "Tauc gap": {"bar": "missed, with an error in a change of 23%, against a bar of 9% and 39% for predicting no change", "least_change_taken_as_resolved": "26%"}, "mean bond length": {"bar": "missed, with an error in a change of 2.7% among films, against a bar of 2% and 22% for predicting no change", "least_change_taken_as_resolved": "4%"}, "mean coordination number": {"bar": "missed, with an error in a change of 13% (15% among films), against a bar of 10% and 69% for predicting no change", "least_change_taken_as_resolved": "17%"}}}, "known_limit": "In the comparison with measurements, five of nine films with much La or Zr had a calculated κ of 1.6 to 1.8 times the measured one, though two of LaLuO₃ had a third too little. So a rise in κ that comes from adding either may not be real.", "atoms_in_the_cell": {"Hf": 9, "La": 26, "O": 63, "Si": 3}, "density_g_per_cm3": 6.553, "youngs_modulus_gpa": 86.453, "mean_coordination": 6.237, "mean_bond_length_angstrom": 2.346, "formation_energy_ev_per_atom": -3.685, "static_dielectric_constant": 19.841, "refractive_index": 2.008, "tauc_gap_ev": 5.387, "bulk_modulus_gpa": 88.095, "shear_modulus_gpa": 32.344, "electronic_dielectric_constant": 3.916, "hse06_gap_between_levels_at_gamma_ev": 5.089, "failures": [], "structure_from_the_learned_potential": {"cubic_cell_side_angstrom": 11.73, "positions_angstrom": {"Hf": [[7.711, 9.874, 10.308], [9.711, 2.959, 7.92], [10.765, 4.548, 10.427], [4.127, 5.684, 2.908], [2.328, 9.211, 9.698], [6.109, 1.463, 5.134], [7.919, 1.698, 10.444], [0.494, 6.829, 8.853], [3.241, 3.429, 4.968]], "La": [[5.802, 9.204, 5.372], [2.026, 2.853, 1.2], [6.023, 8.366, 1.383], [5.795, 3.571, 8.38], [2.779, 6.156, 11.463], [0.022, 5.344, 5.513], [6.334, 5.504, 5.582], [8.851, 7.201, 7.709], [9.943, 1.945, 1.399], [5.807, 3.015, 1.479], [3.103, 6.903, 6.201], [10.941, 5.3, 1.999], [7.479, 11.34, 2.382], [0.245, 0.951, 10.21], [0.235, 9.453, 6.183], [8.938, 3.141, 4.662], [1.534, 8.114, 2.673], [0.485, 1.355, 4.946], [3.671, 0.01, 2.998], [10.07, 8.357, 0.648], [4.32, 0.929, 10.514], [9.114, 8.079, 4.216], [8.657, 11.459, 6.793], [2.27, 3.686, 8.473], [3.584, 11.604, 6.966], [5.415, 7.179, 9.12]], "O": [[1.894, 8.34, 7.981], [9.887, 10.01, 5.464], [10.5, 7.158, 5.988], [9.808, 1.102, 10.981], [1.307, 5.982, 1.585], [11.396, 3.468, 0.341], [2.281, 2.211, 3.497], [3.759, 7.343, 1.78], [2.549, 5.254, 4.168], [1.499, 3.192, 6.067], [1.032, 5.154, 10.013], [6.166, 11.567, 6.286], [10.27, 11.549, 2.42], [4.949, 3.972, 3.843], [2.18, 2.177, 10.567], [8.108, 1.742, 8.356], [6.108, 2.677, 10.602], [1.352, 11.566, 6.419], [4.086, 1.961, 8.398], [10.999, 3.405, 3.627], [1.096, 7.756, 10.543], [8.433, 6.924, 1.862], [7.197, 9.259, 3.457], [10.479, 5.866, 8.85], [3.762, 8.159, 10.55], [10.125, 1.715, 6.364], [1.322, 5.739, 7.36], [4.091, 1.595, 5.423], [3.28, 10.927, 9.307], [9.763, 9.583, 10.383], [7.532, 7.558, 5.846], [3.87, 10.368, 4.872], [8.181, 5.506, 4.012], [10.339, 6.068, 11.638], [6.84, 5.672, 7.936], [10.497, 11.183, 8.339], [1.386, 7.825, 4.943], [8.042, 0.981, 4.511], [0.226, 9.725, 1.299], [6.18, 5.664, 2.116], [11.016, 7.492, 2.809], [11.465, 2.946, 8.892], [3.789, 4.469, 1.257], [1.081, 11.12, 3.331], [5.253, 10.462, 1.754], [3.966, 1.581, 1.019], [9.032, 3.579, 9.908], [8.094, 9.732, 0.678], [8.38, 4.117, 1.903], [0.536, 0.719, 1.037], [4.082, 4.512, 6.563], [6.864, 11.671, 10.247], [9.657, 4.39, 6.539], [4.825, 6.95, 4.442], [4.751, 8.16, 7.193], [0.548, 10.309, 9.94], [6.645, 8.276, 10.756], [7.697, 1.564, 0.849], [10.989, 8.546, 8.348], [4.095, 5.166, 9.475], [5.758, 1.201, 3.169], [6.831, 3.117, 6.011], [7.883, 9.392, 8.355]], "Si": [[10.854, 9.908, 9.236], [7.776, 5.548, 2.415], [0.094, 11.18, 2.021]]}}, "structure_relaxed_by_dft": {"cubic_cell_side_angstrom": 11.694, "positions_angstrom": {"Hf": [[7.688, 9.846, 10.283], [9.667, 2.956, 7.891], [10.734, 4.53, 10.388], [4.088, 5.658, 2.896], [2.316, 9.187, 9.707], [6.093, 1.445, 5.108], [7.897, 1.697, 10.424], [0.493, 6.819, 8.832], [3.229, 3.413, 4.959]], "La": [[5.773, 9.178, 5.334], [2.015, 2.872, 1.191], [5.984, 8.33, 1.367], [5.814, 3.549, 8.35], [2.783, 6.127, 11.408], [0.037, 5.342, 5.478], [6.313, 5.498, 5.55], [8.825, 7.191, 7.669], [9.916, 1.924, 1.407], [5.797, 3.021, 1.467], [3.099, 6.882, 6.191], [10.93, 5.243, 1.998], [7.424, 11.303, 2.349], [0.257, 0.968, 10.188], [0.244, 9.441, 6.153], [8.909, 3.133, 4.649], [1.537, 8.08, 2.667], [0.468, 1.353, 4.942], [3.631, 0.039, 2.997], [10.052, 8.316, 0.634], [4.324, 0.927, 10.494], [9.09, 8.064, 4.187], [8.612, 11.421, 6.794], [2.275, 3.675, 8.448], [3.586, 11.55, 6.962], [5.401, 7.163, 9.083]], "O": [[1.913, 8.315, 7.985], [9.843, 9.977, 5.458], [10.476, 7.144, 5.956], [9.773, 1.077, 10.94], [1.346, 5.864, 1.603], [11.364, 3.425, 0.318], [2.266, 2.22, 3.477], [3.734, 7.328, 1.774], [2.52, 5.235, 4.173], [1.492, 3.178, 6.06], [1.03, 5.15, 9.986], [6.148, 11.511, 6.258], [10.239, 11.502, 2.438], [4.927, 3.961, 3.826], [2.179, 2.195, 10.524], [8.049, 1.751, 8.32], [6.092, 2.684, 10.587], [1.355, 11.536, 6.421], [4.091, 1.957, 8.366], [10.966, 3.336, 3.603], [1.063, 7.749, 10.539], [8.402, 6.918, 1.838], [7.171, 9.229, 3.425], [10.429, 5.874, 8.84], [3.759, 8.126, 10.547], [10.088, 1.719, 6.34], [1.306, 5.727, 7.331], [4.073, 1.579, 5.4], [3.259, 10.904, 9.296], [9.729, 9.532, 10.343], [7.507, 7.545, 5.808], [3.838, 10.333, 4.852], [8.187, 5.494, 3.997], [10.32, 6.037, 11.623], [6.828, 5.655, 7.908], [10.458, 11.177, 8.322], [1.403, 7.82, 4.929], [8.012, 0.981, 4.478], [0.237, 9.679, 1.297], [6.157, 5.651, 2.123], [11.006, 7.416, 2.82], [11.422, 2.957, 8.865], [3.812, 4.461, 1.222], [1.077, 11.048, 3.35], [5.197, 10.42, 1.74], [3.946, 1.572, 1.016], [8.99, 3.559, 9.897], [8.074, 9.716, 0.664], [8.362, 4.097, 1.892], [0.553, 0.707, 1.056], [4.083, 4.509, 6.536], [6.834, 11.641, 10.216], [9.613, 4.392, 6.521], [4.8, 6.932, 4.414], [4.741, 8.16, 7.171], [0.545, 10.293, 9.925], [6.634, 8.237, 10.714], [7.674, 1.563, 0.851], [10.969, 8.534, 8.311], [4.064, 5.174, 9.432], [5.731, 1.202, 3.147], [6.801, 3.107, 5.974], [7.872, 9.381, 8.323]], "Si": [[10.821, 9.891, 9.206], [7.762, 5.537, 2.399], [0.099, 11.131, 2.032]]}}, "run_times": ["melt and quench on the learned potential PET-MAD-S 1.6 (with VASP's single points, to correct its pressure), 6 runs (96 to 101 atoms): 10,901 to 15,154 s each on 4 vCPUs (AMD EPYC).", "r²SCAN+rVV10 relaxation in VASP, 6 runs (96 to 101 atoms): 840 to 1,819 s each on 16 vCPUs (AMD EPYC).", "r²SCAN response to a field in VASP, 4 runs (101 atoms): 2,011 to 5,510 s each on 16 vCPUs (AMD EPYC, Intel Xeon).", "r²SCAN+rVV10 force constants in VASP, 4 runs (101 atoms): 1,359 to 2,274 s each on 16 vCPUs (AMD EPYC, Intel Xeon).", "r²SCAN+rVV10 elastic constants in VASP, 6 runs (96 to 101 atoms): 1,821 to 5,592 s each on 16 vCPUs (AMD EPYC, Intel Xeon).", "HSE06 levels in VASP, 4 runs (101 atoms): 359 to 622 s each on 16 vCPUs (AMD EPYC, Intel Xeon).", "r²SCAN optical spectrum in VASP, 4 runs (101 atoms): 1,733 to 1,915 s each on 16 vCPUs (AMD EPYC)."]}